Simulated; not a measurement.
{"formula": "C13H14ClN3O3", "space_group": "P-1", "property": "band gap", "method": {"name": "HSE06, without phonons or spin–orbit coupling, but for the values that name the coupling", "program": "dft", "known_error": "In our tests on crystals of molecules or rare-gas atoms, HSE06's gap was 2 to 4.6 eV narrower than our G₀W₀'s and 3.8 narrower than one measured band gap, though 0.3 above one edge of absorption."}, "notes": ["Coordinates of k are in the reciprocal axes of the conventional cell."], "structure": {"cell": {"a": 7.16, "b": 8.842, "c": 11.021, "alpha": 104.45, "beta": 99.45, "gamma": 95.92}, "sites": [["C", "2i", 0.0114, 0.2652, 0.3043], ["C", "2i", 0.0755, 0.003, 0.2894], ["C", "2i", 0.0901, 0.9779, 0.1614], ["C", "2i", 0.1043, 0.8841, 0.3511], ["C", "2i", 0.1348, 0.8348, 0.0962], ["C", "2i", 0.1509, 0.7435, 0.2854], ["C", "2i", 0.1664, 0.7165, 0.1571], ["C", "2i", 0.2228, 0.5663, 0.0923], ["C", "2i", 0.3029, 0.3908, 0.6692], ["C", "2i", 0.3374, 0.2572, 0.7257], ["C", "2i", 0.3723, 0.1143, 0.6513], ["C", "2i", 0.3815, 0.1647, 0.9045], ["C", "2i", 0.4076, 0.0018, 0.716], ["H", "2i", 0.0136, 0.6374, 0.6205], ["H", "2i", 0.0715, 0.0695, 0.1132], ["H", "2i", 0.1135, 0.7674, 0.774], ["H", "2i", 0.0901, 0.9045, 0.45], ["H", "2i", 0.1389, 0.3003, 0.2696], ["H", "2i", 0.1502, 0.8153, -0.0024], ["H", "2i", 0.1773, 0.6518, 0.3327], ["H", "2i", 0.2071, 0.4618, 0.7173], ["H", "2i", 0.2442, 0.3474, 0.567], ["H", "2i", 0.2726, 0.4437, 0.9312], ["H", "2i", 0.3623, 0.2956, 0.08], ["H", "2i", 0.3709, 0.094, 0.5505], ["H", "2i", 0.4397, 0.4672, 0.6841], ["H", "2i", 0.4468, 0.1123, 0.0744], ["O", "2i", 0.0356, 0.1388, 0.362], ["O", "2i", 0.2261, 0.5478, 0.9702], ["O", "2i", 0.2651, 0.4678, 0.1496], ["N", "2i", 0.3404, 0.2821, 0.8506], ["N", "2i", 0.3911, 0.19, 0.0294], ["N", "2i", 0.413, 0.0214, 0.8384], ["Cl", "2i", 0.4473, 0.8159, 0.632]], "relaxed_in": "r²SCAN+rVV10", "starting_structure": "a measured one from the Crystallography Open Database"}, "values": {"band_gap_eV": 4.38, "gap_type": "direct", "valence_top_at": "zone-boundary point k = (0, 0.5, −0.5)", "conduction_bottom_at": "zone-boundary point k = (0, 0.5, −0.5)", "least_direct_gap_eV": 4.38, "band_gap_with_spin_orbit_eV": 4.38}, "ground_state": {"method": "r²SCAN+rVV10", "program": "dft", "energy_above_hull_meV_per_atom": 218, "band_gap_eV": 3.56, "magnetic_order": "none"}, "notes_on_the_results": {"notes": ["The conduction bands are as low at the zone-boundary point k = (0, 0, 0.5), to within 0.01 eV.", "Spin–orbit coupling doesn't change the gap in r²SCAN on this structure, and so is taken not to change HSE06's.", "The remaining notes are on the crystal's structure and ground state.", "Its volume ends 7% smaller than in the measured structure from which it began. The calculation leaves out thermal and zero-point expansion."]}, "run_times": {"this_property": ["HSE06 single point with band energies (68 atoms, 12 k-points, bands at 7 k-points): 41 s on 32 vCPUs (Intel Xeon).", "r²SCAN single point, 2 runs (68 atoms): 21 s (18 k-points) and 61 s (72 k-points) on 16 vCPUs (Intel Xeon).", "r²SCAN single point with band energies, 2 runs (68 atoms, 18 k-points): 29 s (bands at 39 k-points) and 56 s (bands at 82 k-points) on 16 vCPUs (Intel Xeon).", "r²SCAN+SOC single point with band energies (68 atoms, 18 k-points, with a search for the band edges over many further k-points): 46 s on 16 vCPUs (Intel Xeon).", "Together these used 79 vCPU-minutes.", "Of these, the runs added for a study of the band edges with spin–orbit coupling (methods run: r²SCAN, r²SCAN+SOC) used 57 vCPU-minutes.", "A calculation may also rest on runs that weren't added for it."]}}